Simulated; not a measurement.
{"formula": "Bi(SO4)F", "space_group": "C2/m", "property": "spin–orbit splittings at the band edges", "method": {"name": "r²SCAN with spin–orbit coupling", "program": "dft", "known_error": "In our tests on 11 semiconductors with no atom heavier than tellurium, r²SCAN's split-off energies were typically 5% under the measured ones (in Carrier and Wei, arXiv:cond-mat/0403409), while its gaps are usually too narrow, and its spin splittings have had only one test against measurement (Sakano et al., arXiv:1205.3005)."}, "notes": ["The bands, and so the gap, were made self-consistent with spin–orbit coupling, with no atom moved.", "The crystal has an inversion, which with time reversal keeps every level twofold, so no band's spins are split.", "Coordinates of k are in the reciprocal axes of the conventional cell.", "The remaining notes are on the crystal's structure and ground state.", "With spin–orbit coupling a gap in r²SCAN is usually too narrow, so it needn't be nearer the real one than the gap without."], "caution": "The crystal's structure or ground state is in some doubt; see the notes after the results.", "values": {"r²SCAN_gap_without_the_coupling_eV": 4.74, "r²SCAN_gap_with_the_coupling_eV": 3.84, "valence_top_at": "near k = (0.21, 0.5, 0.21)", "conduction_bottom_at": "near k = (0, 0.42, 0.5)", "valence_spin_splitting_meV": 0, "valence_spin_splitting_coefficient_α_eV_Å": 0, "conduction_spin_splitting_meV": 0, "conduction_spin_splitting_coefficient_α_eV_Å": 0}, "structure": {"cell": {"a": 9.209, "b": 7.071, "c": 6.586, "beta": 106.52}, "sites": [["Bi", "4i", 0.2072, 0, 0.1424], ["S", "4i", 0.3479, 0, 0.7253], ["O", "4i", 0.2408, 0, 0.5124], ["O", "4i", 0.4957, 0, 0.2784], ["O", "8j", 0.1849, 0.3339, 0.1517], ["F", "4i", 0.0233, 0, 0.8226]], "relaxed_in": "r²SCAN", "starting_structure": "a calculated one from the Alexandria database"}, "ground_state": {"method": "r²SCAN", "program": "dft", "energy_above_hull_meV_per_atom": 12, "magnetic_order": "none"}, "notes_on_the_results": {"notes": ["Without the coupling, neither edge is a threefold level that lies clear of the other bands, so no split-off energy is given.", "The remaining notes are on the crystal's structure and ground state.", "Another structure of this formula, one built by analogy with a form of YSO₄F, in space group Pnma, lies 9 meV per atom below the crystal.", "Without spin–orbit coupling, a wide gap in r²SCAN of an oxide of Bi is typically within about 10% of the measured edge of absorption."]}, "run_times": {"this_property": ["r²SCAN+SOC single point with band energies (14 atoms, 48 k-points, with a search for the band edges over many further k-points): 6 s on 16 vCPUs (AMD EPYC)."]}}